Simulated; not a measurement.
{"formula": "Tl2PbGeS4", "space_group": "P2_1/c", "property": "surface energy and band edges", "of": {"face": "(3 0 -2)", "termination": "TlPbGeS3, with TlS at 0.31 Å beneath it as cut"}, "method": {"name": "r²SCAN+rVV10 on a slab, with HSE06 for the band edges that are marked so", "program": "dft", "known_error": "In our tests on ten faces, ionisation energies were on average 0.4 eV off in HSE06 and 0.8 in r²SCAN, and up to 1.1 and 1.7 too low (MgO), and seven faces' affinities 0.3 and 0.4 eV off on average, and up to 0.9 and 1.2; the surface energy is untested."}, "notes": ["The band edges are the crystal's own, and leave out the face's states in the gap.", "The slab is bare and stoichiometric. A learned potential (PET-OMat) chose its cut and starting positions, from which r²SCAN+rVV10 relaxed it, with its middle held. A reconstruction may have been missed.", "The remaining notes are on the crystal's structure and ground state.", "The gap in r²SCAN+rVV10 is typically 20 to 30% too narrow, by our tests.", "With spin–orbit coupling a gap in r²SCAN+rVV10 is usually too narrow, so it needn't be nearer the real one than the gap without."], "caution": "The crystal's structure or ground state is in some doubt; see the notes after the results.", "structure": {"cell": {"a": 10.473, "b": 9.057, "c": 8.906, "beta": 94.06}, "sites": [["Tl", "4e", 0.0544, 0.1909, 0.0635], ["Tl", "4e", 0.2263, 0.6097, 0.9025], ["Pb", "4e", 0.4481, 0.1959, 0.1016], ["Ge", "4e", 0.26, 0.0267, 0.794], ["S", "4e", 0.0778, 0.534, 0.1758], ["S", "4e", 0.2665, 0.2262, 0.3188], ["S", "4e", 0.2939, 0.5616, 0.5255], ["S", "4e", 0.4228, 0.5325, 0.1596]], "relaxed_in": "r²SCAN+rVV10", "starting_structure": "a measured one from the Crystallography Open Database", "slab": {"atoms": 192, "thickness_A": 17.0, "surface_cell": {"a": 9.06, "b": 32.76, "gamma": 90.0}}}, "values": {"surface_energy_J_per_m2": 0.43, "ionisation_energy_eV": 5.59, "electron_affinity_eV": 3.5, "ionisation_energy_hse06_eV": 5.79, "electron_affinity_hse06_eV": 3.31, "gap_at_face_eV": 1.97, "filled_surface_states_above_valence_top_eV": 0.12, "tensile_surface_stress_averaged_over_directions_N_per_m": 0.2, "outer_atoms_move_out_from_slab_middle_A": {"S": {"least": -0.14, "greatest": 0.4}, "Pb": 0.08, "Tl": 0.01, "Ge": -0.49}}, "ground_state": {"method": "r²SCAN+rVV10", "program": "dft", "energy_above_hull_meV_per_atom": 0, "magnetic_order": "none"}, "notes_on_the_results": {"notes": ["The cut breaks 8.1 Tl–S (3.06 to 3.51 Å), 2.7 Pb–S (2.82 to 3.24 Å) and 1.3 Ge–S (2.22 Å) bonds per nm², besides 1.3 Tl–Tl (3.48 Å) contacts, for the two new faces together.", "The values leave out spin–orbit coupling, which takes the crystal's gap from 2.10 to 1.75 eV, and can move both band edges.", "Another cut of this face gives 0.37 J/m².", "The remaining notes are on the crystal's structure and ground state.", "The ground state's band edges weren't searched for again with spin–orbit coupling, so its gap with that may be too wide."]}, "run_times": {"this_property": ["The learned potential PET-OMat, first guess at the structure, which DFT may not use (32 atoms): 19 s on 4 vCPUs (AMD EPYC).", "The learned potential PET-OMat, screening and relaxations of candidate slabs, 3 runs (at most 128 atoms): from 2.2 min (1 face) to 12 min (15 faces) on 16 vCPUs (AMD EPYC), summing to 18 min.", "r²SCAN+rVV10 relaxation in a fixed cell, 8 runs (cell with vacuum): from 27 s (32 atoms, 4 k-points, 5 steps) to 6.3 min (192 atoms, 2 k-points, 6 steps) on 16 vCPUs, summing to 17 min.", "r²SCAN+rVV10 single point, 14 runs: from 8 s (32 atoms, 18 k-points) to 1.7 min (192 atoms, 3 k-points, cell with vacuum) on 16 vCPUs, summing to 9.3 min.", "r²SCAN+rVV10 single point (32 atoms, 4 k-points, cell with vacuum): 31 s on 4 vCPUs (Intel Xeon).", "r²SCAN+rVV10 single point with band energies, 5 runs: from 7 s (32 atoms, 12 k-points, bands at 1 k-point) to 8.0 min (192 atoms, 3 k-points, bands at 9 k-points, cell with vacuum) on 16 vCPUs (AMD EPYC), summing to 14 min.", "r²SCAN+rVV10 single point with band energies (32 atoms, 8 k-points, bands at 1 k-point): 21 s on 4 vCPUs (Intel Xeon).", "HSE06 single point with band energies (32 atoms, 12 k-points, bands at 5 k-points): 74 s on 32 vCPUs (Intel Xeon).", "HSE06 single point, 4 runs (cell with vacuum): from 42 s (32 atoms, 4 k-points) to 24 min (128 atoms, 2 k-points) on 16 vCPUs, summing to 39 min.", "Together these used 27 vCPU-hours.", "These runs were for 4 cuts of its faces together."]}}